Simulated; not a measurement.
{"formula": "SrV2O2F8", "space_group": "C2/m", "property": "large polarons", "method": {"name": "r²SCAN+rVV10, by Fröhlich's model and Feynman's solution of it, from the band masses, the Born charges and the vibrations at Γ, with the response to a field in r²SCAN", "program": "dft", "known_error": "In our tests on six simple semiconductors and halides, the electrons' coupling lay within 20% of the value that follows from measurements in five (listed by Devreese, arXiv:cond-mat/0004497) and was half of it in CuCl (whose measured phonon we took from memory), and holes, edges of d or f bands and compounds of Pb, Bi or Po weren't tested."}, "notes": ["Masses are in electron masses, at the polar phonons' energy from each band edge, and α is the Fröhlich coupling. The model leaves out short-range forces, which can trap a carrier whatever its α.", "Here k is in the reciprocal vectors of the cell that is given.", "The remaining notes are on the crystal's structure and ground state.", "In our tests on thirteen oxides of pentavalent V, the gap in r²SCAN was from 13% narrower than the measured one to 30% wider, and more often wider."], "caution": "Some of these results are doubtful; see the notes after them.", "structure": {"cell": {"a": 7.466, "b": 7.638, "c": 7.207, "beta": 116.1}, "sites": [["Sr", "2a", 0, 0, 0], ["V", "4i", 0.3461, 0, 0.7369], ["O", "4i", 0.3223, 0, 0.5116], ["F", "4i", 0.0954, 0, 0.7103], ["F", "4i", 0.3801, 0, 0.0963], ["F", "8j", 0.1433, 0.2683, 0.2048]], "relaxed_in": "r²SCAN+rVV10", "starting_structure": "a guess, made by putting other elements into another crystal's structure, and relaxing or resizing it with learned potentials"}, "values": {"electron_frohlich_coupling": null, "electron_polaron_binding_meV": null, "electron_polaron_mass_m_e": null, "hole_frohlich_coupling": null, "hole_polaron_binding_meV": null, "hole_polaron_mass_m_e": null, "mean_longitudinal_polar_phonon_meV": null}, "ground_state": {"method": "r²SCAN+rVV10", "program": "dft", "energy_above_hull_meV_per_atom": 0, "magnetic_order": "none"}, "notes_on_the_results": {"notes": ["A vibration at Γ is imaginary, at 48i cm⁻¹, so the crystal would distort. That vibration's kinetic energy is 93% F.", "ε∞ is 2.42. What follows is for the undistorted crystal, and leaves out any vibration that stays imaginary with the long wave's own field. By the others, 1/ε∞ − 1/ε₀, as a mean over directions, is 0.239. The longitudinal polar modes that screen most lie between 18 and 92 meV. One mean stands for them only roughly. Of all this, only ε∞ counts as a value.", "Electrons, at Γ: the conductivity mass is 9.3, and α uses ⟨√m⟩² = 11. Summed over the polar modes, α is 14.82, and with a mean phonon of 43 meV the length √(ħ/2mω) is 2.8 Å. The polaron is bound by 1130 meV, and its mass is 19000. With the band's anisotropy, the coupling is taken to add to the polaron's mass as α = 18.55 would in a round band. By direction and band, the masses run from about 6.2 to 66 or more, so one mass stands for them only roughly. The polaron's binding and mass are unsure, since so strongly coupled a carrier may well trap itself and hop, which a large polaron's model doesn't describe. None of these numbers for the electrons counts as a value, since the crystal would distort.", "Holes, at Γ: the conductivity mass is 7.5, and α uses ⟨√m⟩² = 8.4. Summed over the polar modes, α is 13.08, and with a mean phonon of 43 meV the length √(ħ/2mω) is 3.2 Å. The polaron is bound by 913 meV, and its mass is 5600. With the band's anisotropy, the coupling is taken to add to the polaron's mass as α = 14.80 would in a round band. By direction and band, the masses run from about 5.2 to 24 or more, so one mass stands for them only roughly. The polaron's binding and mass are unsure, since so strongly coupled a carrier may well trap itself and hop, which a large polaron's model doesn't describe. None of these numbers for the holes counts as a value, since the crystal would distort, and since in r²SCAN+rVV10 another valley at the zone-boundary point k = (0.5, 0.5, −0.5), or a flat stretch of the band, lies within 0.05 eV of their edge, and the model leaves that out."]}, "run_times": {"this_property": ["r²SCAN+rVV10 finite-difference Γ-point phonons with their ground state (13 atoms, 54 k-points): 31 s on 16 vCPUs (AMD EPYC).", "r²SCAN DFPT permittivity and Born charges with their ground state (13 atoms, 54 k-points, further k-points of its own for the field's response): 16 s on 16 vCPUs (AMD EPYC).", "r²SCAN+rVV10 single point with band energies (13 atoms, 54 k-points, bands at 105 k-points): 5 s on 16 vCPUs (AMD EPYC).", "r²SCAN+rVV10 single point with band energies, 3 runs (13 atoms, 54 k-points, bands at 7 k-points): 4 to 5 s each on 4 vCPUs (AMD EPYC), summing to 14 s.", "Together these used 15 vCPU-minutes."]}}